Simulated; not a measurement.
{"formula": "Ba2BiAlTe5", "space_group": "Cmc2_1", "property": "spin–orbit splittings at the band edges", "method": {"name": "r²SCAN with spin–orbit coupling", "program": "dft", "known_error": "In our tests on 11 semiconductors with no atom heavier than tellurium, r²SCAN's split-off energies were typically 5% under the measured ones (in Carrier and Wei, arXiv:cond-mat/0403409), while its gaps are usually too narrow, and its spin splittings have had only one test against measurement (Sakano et al., arXiv:1205.3005)."}, "notes": ["The bands, and so the gap, were made self-consistent with spin–orbit coupling, with no atom moved.", "Coordinates of k are in the reciprocal axes of the conventional cell.", "The remaining notes are on the crystal's structure and ground state.", "Without spin–orbit coupling, the gap in r²SCAN+rVV10 of a compound of Pb, Bi or Po can be far wider than the real one, as it is in PbTe and Bi₂Te₃.", "With spin–orbit coupling a gap in r²SCAN+rVV10 is usually too narrow, so it needn't be nearer the real one than the gap without."], "values": {"r²SCAN_gap_without_the_coupling_eV": 1.54, "r²SCAN_gap_with_the_coupling_eV": 1.11, "valence_top_at": "near k = (0, 0.07, 0)", "conduction_bottom_at": "near k = (0.01, 1, 0.25)", "valence_spin_splitting_meV": 5, "valence_spin_splitting_coefficient_α_eV_Å": 0.25, "conduction_spin_splitting_meV": 3}, "structure": {"cell": {"a": 4.511, "b": 20.167, "c": 14.237}, "sites": [["Ba", "4a", 0, 0.116, 0], ["Ba", "4a", 0, 0.126, 0.3605], ["Bi", "4a", 0, 0.2055, 0.6579], ["Al", "4a", 0, 0.4414, 0.264], ["Te", "4a", 0, 0.0365, 0.6617], ["Te", "4a", 0, 0.2898, 0.0111], ["Te", "4a", 0, 0.3149, 0.3172], ["Te", "4a", 0, 0.3519, 0.679], ["Te", "4a", 0, 0.5042, 0.422]], "relaxed_in": "r²SCAN+rVV10", "starting_structure": "a calculated one from the Alexandria database"}, "ground_state": {"method": "r²SCAN+rVV10", "program": "dft", "energy_above_hull_meV_per_atom": 0, "magnetic_order": "none"}, "notes_on_the_results": {"notes": ["Without the coupling, neither edge is a threefold level that lies clear of the other bands, so no split-off energy is given.", "Spins at the valence edge: the band's two branches lie 5.2 meV apart. The edge lies 0.023 Å⁻¹ from Γ, where time reversal makes them meet, and 1.6 meV higher than the band there. Near Γ they part by 2αk, with a linear coefficient α of 0.25 eV Å along [1 0 0], 0.13 along [0 1 0], and next to nothing at right angles to both. The spins keep mostly to one axis, along [0 1 0]. Their component along it makes up 98% of their squared length, with each direction of k weighted by its splitting squared. But the spin–orbit field that splits the branches keeps less to one axis than the spins do, since they follow it more fully along some axes than along others. The field's share, which is the largest α² over the sum of α² along α's three principal axes, is 79%, and counts as the overall share.", "Spins at the conduction edge: the band's two branches lie 2.5 meV apart. The edge lies 0.111 Å⁻¹ from the zone-boundary point k = (0, 1, 0), where time reversal makes them meet, and 4.8 meV lower than the band there. That is more than the splitting, so the edge has been moved by something else, and no Rashba coefficient describes it. Close to that point the band's branches part by 2αk, with α of 0.11 eV Å along [0 1 0], 0.07 along [1 0 0], and next to nothing at right angles to both, which doesn't count as the edge's."]}, "run_times": {"this_property": ["r²SCAN single point (18 atoms, 20 k-points): 36 s on 4 vCPUs (AMD EPYC).", "r²SCAN single point (18 atoms, 81 k-points): 23 s on 16 vCPUs (AMD EPYC).", "r²SCAN single point with band energies (18 atoms, 20 k-points, bands at 27 k-points): 49 s on 16 vCPUs (AMD EPYC).", "r²SCAN single point with band energies (18 atoms, 20 k-points, bands at 11 k-points): 52 s on 4 vCPUs (AMD EPYC).", "r²SCAN+SOC single point with band energies (18 atoms, 20 k-points, with a search for the band edges): 26 min on 16 vCPUs (AMD EPYC).", "Together these used 7.3 vCPU-hours."]}}